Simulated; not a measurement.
{"material": "Fm-3m TaC(100) on I4/mcm Ta₂Ni(101)", "family": "joints between two conductors", "design": {"substrate": "Ta2Ni", "film": "TaC", "fit": 1}, "method": "One abrupt interface between two stoichiometric slabs in vacuum, at 0 K, with the film strained to the substrate. Indices are on the axes of each space group's standard setting. Each crystal was relaxed beforehand in r²SCAN+rVV10 in VASP. The learned potential PET-MAD ranked its faces and endings, and with D3 chose the arrangement, and but for magnetic metals and some other magnets set the film's thinning and inner displacements and each slab's far face, which DFT holds as they are. r²SCAN+rVV10 in our DFT code (PAW, 480 eV, dipole correction) relaxed up to 6 Å on each side of the interface, and the same atoms of each slab alone, for up to three pairs of endings. The values are those of the pair with the highest work of separation less the cost of its two cuts, which is the potential's less what the bare slabs gain in DFT.", "check_against_measurements": {"summary": "The works were compared with published values for 30 pairs. The 6 pairs of solid elements, whose values rest on estimated surface energies, were 0.27 J/m² off (root mean square), but the 24 of a metal on a carbide, nitride or boride, mostly measured as liquid drops and then raised by 28% (the median by which the solid metals' calculated surface energies exceed their liquids' measured surface tensions), were 1.3 J/m² too high on average, and their differences hardly beat predicting none (1.15 against 1.26 J/m²). The work functions of 41 faces, nearly all of elements, were 0.31 eV off, and 0.11 eV too low on average. Works between other compounds, and the distance, are unchecked. About a fifth of the library was added after this comparison: most of its magnets, ordered alloys and semimetals, every crystal of over 24 atoms, and those with Pr, Nd or a noble gas.", "properties": {"work of separation": {"bar": "missed, with an error in a change of 1.18 J/m², against a bar of 0.45 and 1.44 for predicting no change", "least_change_taken_as_resolved": "1.45 J/m²"}, "contact potential": {"bar": "missed, with an error in a change of 0.41 eV, against a bar of 0.30 and 0.82 for predicting no change", "least_change_taken_as_resolved": "0.45 eV"}}}, "warnings": ["Nothing tests how far the two crystals would react in time, or whether this interface could be grown. Other faces, endings or oxygen contents can give very different values."], "substrate": {"formula": "Ta2Ni", "space_group": "I4/mcm", "lattice_lengths_A": [6.167, 6.167, 4.831], "face": "(101)", "cells_in_the_ending": 1, "outer_planes_before_relaxing": "Ta, Ni at 0.3 Å, Ta at 0.7 Å, Ta at 1.9 Å", "on_the_relaxed_bare_face": "each element's outermost atom lies at a depth of 0.0 Å for Ta and 0.1 Å for Ni", "bare_work_function_eV": 4.44}, "film": {"formula": "TaC", "space_group": "Fm-3m", "lattice_lengths_A": [4.455, 4.455, 4.455], "face": "(100)", "cells_in_the_ending": 1, "outer_planes_before_relaxing": "TaC, TaC at 2.2 Å", "on_the_relaxed_bare_face": "each element's outermost atom lies at a depth of 0.0 Å for C and 0.2 Å for Ta", "note": "The lattice lengths are the unstrained crystal's, and the bare levels the strained film's.", "bare_work_function_eV": 3.64}, "fit": "10 cells of TaC(100) on 4 of Ta₂Ni(101), with [011] along [010], in 96.6 Å² and 204 atoms; the film is strained by −0.5% and −2.1% in the plane and +0.5% along its normal", "values": {"work_of_separation_J_per_m2": 3.99, "shortest_distance_across_A": 2.0, "contact_potential_eV": -0.79}, "standard_errors": {}, "definitions": {"work_of_separation_J_per_m2": "The energy to part the interface into two relaxed slabs, with the film still strained.", "shortest_distance_across_A": "The shortest distance between an atom of the substrate and one of the film.", "contact_potential_eV": "The film's work function less the substrate's, on the bare faces that join."}, "search": ["the learned potential PET-MAD, with D3's dispersion, relaxed 30 placings of 3 pairs of endings, and has a work of separation of 4.24 J/m² for this one", "Ta₂Ni ends, before relaxing and in one cell of its face, in Ta, Ni at 0.3 Å, Ta at 0.7 Å, Ta at 1.9 Å", "TaC ends, before relaxing and in one cell of its face, in TaC, TaC at 2.2 Å"], "other_endings": ["in the same DFT with Ta₂Ni ending in Ni, Ta at 0.3 Å, Ta at 1.6 Å, Ni at 1.9 Å, which ranks 0.51 J/m² behind: contact potential −0.30 eV and work of separation 3.71 J/m², with a bare work function of 3.94 eV for Ta₂Ni and C–Ni nearest across (its joined cell's furthest atom, of Ni, moved 2.79 Å; less sure, for a rearranged joined cell and a rearranged bare slab)", "in the same DFT with Ta₂Ni ending in Ta, Ta at 1.2 Å, Ni at 1.6 Å, Ta at 1.9 Å, which ranks 0.84 J/m² behind: contact potential +0.19 eV and work of separation 3.40 J/m², with a bare work function of 3.45 eV for Ta₂Ni and C–Ni nearest across (its joined cell's furthest atom, of C, moved 1.76 Å; less sure, for a rearranged joined cell and the start of a reaction or of mixing)"], "bonding": "shortest distance across 2.00 Å (C–Ni, the film's atom first); contacts within 1.17 times their covalent radii and 0.7 Å of both atoms' shortest: C–Ni 3.1 per nm² at 2.00–2.20 Å, C–Ta 9.3 per nm² at 2.11–2.40 Å, Ta–Ni 4.1 per nm² at 2.52–3.16 Å, Ta–Ta 5.2 per nm² at 2.72–3.74 Å", "structure": {"cell_A": [[-3.814, 4.846, 0.0], [-12.311, -9.691, 0.0], [0.0, 0.0, 38.4]], "symbols": "Ta Ni Ta Ta Ni Ta Ta Ni Ta Ta Ni Ta Ta Ni Ta Ta Ni Ta Ta Ni Ta Ta Ni Ta Ta Ni Ta Ta Ni Ta Ta Ni Ta Ta Ni Ta Ta Ni Ta Ta Ni Ta Ta Ni Ta Ta Ni Ta Ta Ni Ta Ta Ni Ta Ta Ni Ta Ta Ni Ta Ta Ni Ta Ta Ni Ta Ta Ni Ta Ta Ni Ta Ta Ni Ta Ta Ni Ta Ta Ni Ta Ta Ni Ta Ta C Ta C Ta C Ta C Ta C Ta C Ta C Ta C Ta C Ta C Ta C Ta C Ta C Ta C Ta C Ta C Ta C Ta C Ta C Ta C Ta C Ta C Ta C Ta C Ta C Ta C Ta C Ta C Ta C Ta C Ta C Ta C Ta C Ta C Ta C Ta C Ta C Ta C Ta C Ta C Ta C Ta C Ta C Ta C Ta C Ta C Ta C Ta C Ta C Ta C Ta C Ta C Ta C Ta C Ta C Ta C Ta C Ta C Ta C Ta C", "substrate_atoms": 84, "positions_from_the_learned_potential_A": [[-7.09, -4.3, 6.73], [-9.58, -3.71, 6.87], [-8.35, -1.44, 7.35], [-5.95, -2.01, 8.43], [-10.82, -4.61, 8.79], [-8.37, -3.91, 9.1], [-8.35, -1.42, 10.33], [-5.86, -0.69, 10.66], [-10.74, -3.28, 11.02], [-8.32, -3.88, 12.21], [-7.04, -1.62, 12.56], [-9.54, -0.91, 12.9], [-10.71, -3.27, 14.11], [-8.24, -2.55, 14.46], [-6.96, -0.28, 14.76], [-9.53, -0.85, 16.02], [-9.4, -3.51, 16.38], [-6.87, -2.74, 16.62], [-6.9, -0.17, 17.86], [-10.6, -4.2, 18.48], [-8.9, -2.14, 18.4], [-5.92, 0.55, 6.73], [-8.41, 1.14, 6.87], [-3.37, -1.44, 7.35], [-4.77, 2.84, 8.43], [-9.65, 0.24, 8.79], [-7.2, 0.94, 9.1], [-3.36, -1.42, 10.33], [-0.88, -0.69, 10.66], [-5.76, -3.28, 11.02], [-7.15, 0.97, 12.21], [-2.06, -1.62, 12.56], [-4.55, -0.91, 12.9], [-5.74, -3.26, 14.09], [-3.24, -2.54, 14.45], [-1.93, -0.31, 14.79], [-4.55, -0.86, 15.93], [-4.44, -3.5, 16.34], [-5.72, 2.14, 16.68], [-1.81, -0.3, 18.11], [-5.76, -4.31, 18.45], [-4.17, -2.15, 18.38], [-0.93, 0.55, 6.73], [-3.43, 1.14, 6.87], [-14.51, -6.28, 7.35], [-12.1, -6.86, 8.43], [-4.67, 0.24, 8.79], [-2.21, 0.94, 9.1], [-14.5, -6.27, 10.33], [-12.02, -5.53, 10.66], [-4.59, 1.57, 11.02], [-2.17, 0.97, 12.21], [-13.2, -6.47, 12.56], [-3.38, 3.94, 12.9], [-4.56, 1.59, 14.1], [-2.06, 2.29, 14.45], [-13.08, -5.16, 14.8], [-3.35, 3.98, 16.0], [-3.24, 1.27, 16.3], [-13.07, -7.61, 16.7], [-13.08, -5.29, 18.15], [-4.55, 0.39, 18.26], [-3.19, 2.5, 18.35], [-12.07, -4.3, 6.73], [-14.57, -3.71, 6.87], [-9.52, -6.28, 7.35], [-10.93, -2.01, 8.43], [-15.81, -4.61, 8.79], [-13.35, -3.91, 9.1], [-9.52, -6.27, 10.33], [-7.03, -5.53, 10.66], [-11.91, -8.12, 11.02], [-13.31, -3.88, 12.21], [-8.21, -6.47, 12.56], [-10.71, -5.75, 12.9], [-11.87, -8.11, 14.12], [-13.21, -2.55, 14.45], [-8.12, -5.15, 14.79], [-10.7, -5.7, 16.03], [-14.35, -3.54, 16.33], [-11.87, -2.82, 16.63], [-8.16, -5.2, 17.89], [-11.72, -9.2, 18.25], [-10.38, -7.08, 18.37], [-11.29, -8.06, 31.43], [-12.92, -3.46, 31.67], [-15.39, -5.4, 29.29], [-11.3, -8.07, 29.37], [-11.29, -8.07, 27.11], [-13.48, -7.82, 27.11], [-15.4, -5.41, 24.91], [-11.31, -8.07, 24.85], [-11.3, -8.05, 22.59], [-15.39, -5.39, 22.7], [-15.37, -5.37, 20.55], [-11.23, -8.03, 20.26], [-8.83, -6.12, 31.43], [-10.46, -1.52, 31.67], [-12.92, -3.46, 29.29], [-8.83, -6.13, 29.37], [-8.83, -6.13, 27.11], [-11.02, -5.89, 27.11], [-12.94, -3.47, 24.9], [-8.83, -6.13, 24.88], [-8.85, -6.13, 22.68], [-12.93, -3.47, 22.69], [-12.86, -3.43, 20.54], [-8.87, -6.13, 19.93], [-6.37, -4.19, 31.43], [-8.0, 0.42, 31.67], [-10.46, -1.52, 29.29], [-6.37, -4.19, 29.37], [-6.37, -4.19, 27.11], [-8.55, -3.95, 27.11], [-10.45, -1.52, 24.91], [-6.37, -4.18, 24.88], [-6.36, -4.19, 22.67], [-10.47, -1.52, 22.7], [-10.56, -1.48, 20.55], [-6.39, -4.21, 20.33], [-3.9, -2.25, 31.43], [-5.53, 2.35, 31.67], [-8.0, 0.41, 29.29], [-3.91, -2.25, 29.37], [-3.91, -2.25, 27.11], [-6.09, -2.01, 27.11], [-7.99, 0.42, 24.91], [-3.9, -2.25, 24.87], [-3.89, -2.26, 22.61], [-8.0, 0.41, 22.68], [-8.01, 0.37, 20.51], [-3.94, -2.27, 20.45], [-1.44, -0.31, 31.43], [-15.38, -5.4, 31.67], [-5.54, 2.35, 29.29], [-1.45, -0.31, 29.37], [-1.44, -0.31, 27.11], [-3.63, -0.07, 27.11], [-5.53, 2.36, 24.88], [-1.45, -0.31, 24.85], [-1.45, -0.32, 22.56], [-5.53, 2.35, 22.56], [-5.56, 2.31, 20.28], [-1.45, -0.3, 20.32], [-13.2, -5.64, 31.43], [-11.01, -5.88, 31.67], [-13.48, -7.82, 29.29], [-13.2, -5.64, 29.37], [-13.2, -5.64, 27.11], [-15.39, -5.4, 27.11], [-13.49, -7.83, 24.89], [-13.21, -5.65, 24.88], [-13.21, -5.66, 22.63], [-13.47, -7.83, 22.57], [-13.38, -7.79, 20.29], [-13.17, -5.58, 20.37], [-10.74, -3.7, 31.43], [-8.55, -3.94, 31.67], [-11.02, -5.88, 29.29], [-10.74, -3.7, 29.37], [-10.74, -3.7, 27.11], [-12.92, -3.46, 27.11], [-11.03, -5.89, 24.93], [-10.75, -3.7, 24.89], [-10.74, -3.69, 22.69], [-11.03, -5.88, 22.75], [-11.04, -5.79, 20.63], [-10.73, -3.67, 20.36], [-8.27, -1.76, 31.43], [-6.09, -2.01, 31.67], [-8.56, -3.95, 29.29], [-8.28, -1.77, 29.37], [-8.28, -1.77, 27.11], [-10.46, -1.52, 27.11], [-8.55, -3.94, 24.92], [-8.27, -1.76, 24.89], [-8.28, -1.77, 22.64], [-8.56, -3.95, 22.72], [-8.59, -3.99, 20.59], [-8.36, -1.82, 20.46], [-5.81, 0.18, 31.43], [-3.63, -0.07, 31.67], [-6.09, -2.01, 29.29], [-5.82, 0.17, 29.37], [-5.81, 0.17, 27.11], [-8.0, 0.41, 27.11], [-6.08, -2.0, 24.88], [-5.81, 0.18, 24.82], [-5.82, 0.17, 22.56], [-6.09, -2.01, 22.64], [-6.19, -2.07, 20.48], [-5.81, 0.11, 19.98], [-3.35, 2.11, 31.43], [-13.48, -7.82, 31.67], [-3.63, -0.07, 29.29], [-3.35, 2.11, 29.37], [-3.35, 2.11, 27.11], [-5.54, 2.35, 27.11], [-3.63, -0.07, 24.91], [-3.36, 2.11, 24.86], [-3.34, 2.11, 22.59], [-3.63, -0.07, 22.68], [-3.59, -0.04, 20.53], [-3.33, 2.16, 20.45]], "relaxed_positions_A": [[-7.09, -4.3, 6.73], [-9.58, -3.71, 6.87], [-8.35, -1.44, 7.35], [-5.95, -2.01, 8.43], [-10.82, -4.61, 8.79], [-8.37, -3.91, 9.1], [-8.35, -1.42, 10.33], [-5.86, -0.69, 10.66], [-10.74, -3.28, 11.02], [-8.32, -3.88, 12.21], [-7.04, -1.62, 12.56], [-9.54, -0.91, 12.9], [-10.7, -3.25, 14.11], [-8.21, -2.53, 14.48], [-6.93, -0.28, 14.77], [-9.49, -0.83, 16.05], [-9.37, -3.47, 16.38], [-6.81, -2.75, 16.65], [-6.83, -0.18, 17.89], [-10.55, -4.19, 18.5], [-8.82, -2.12, 18.43], [-5.92, 0.55, 6.73], [-8.41, 1.14, 6.87], [-3.37, -1.44, 7.35], [-4.77, 2.84, 8.43], [-9.65, 0.24, 8.79], [-7.2, 0.94, 9.1], [-3.36, -1.42, 10.33], [-0.88, -0.69, 10.66], [-5.76, -3.28, 11.02], [-7.15, 0.97, 12.21], [-2.06, -1.62, 12.56], [-4.55, -0.91, 12.9], [-5.72, -3.25, 14.1], [-3.22, -2.53, 14.47], [-1.9, -0.3, 14.78], [-4.51, -0.84, 15.96], [-4.38, -3.5, 16.35], [-5.69, 2.16, 16.7], [-1.76, -0.3, 18.19], [-5.74, -4.31, 18.51], [-4.14, -2.15, 18.42], [-0.93, 0.55, 6.73], [-3.43, 1.14, 6.87], [-14.51, -6.28, 7.35], [-12.1, -6.86, 8.43], [-4.67, 0.24, 8.79], [-2.21, 0.94, 9.1], [-14.5, -6.27, 10.33], [-12.02, -5.53, 10.66], [-4.59, 1.57, 11.02], [-2.17, 0.97, 12.21], [-13.2, -6.47, 12.56], [-3.38, 3.94, 12.9], [-4.53, 1.6, 14.12], [-2.03, 2.3, 14.48], [-13.03, -5.14, 14.81], [-3.3, 3.98, 16.02], [-3.2, 1.28, 16.33], [-13.03, -7.59, 16.72], [-13.02, -5.25, 18.19], [-4.48, 0.42, 18.28], [-3.12, 2.52, 18.4], [-12.07, -4.3, 6.73], [-14.57, -3.71, 6.87], [-9.52, -6.28, 7.35], [-10.93, -2.01, 8.43], [-15.81, -4.61, 8.79], [-13.35, -3.91, 9.1], [-9.52, -6.27, 10.33], [-7.03, -5.53, 10.66], [-11.91, -8.12, 11.02], [-13.31, -3.88, 12.21], [-8.21, -6.47, 12.56], [-10.71, -5.75, 12.9], [-11.86, -8.1, 14.13], [-13.18, -2.53, 14.46], [-8.1, -5.13, 14.81], [-10.66, -5.69, 16.08], [-14.31, -3.53, 16.31], [-11.82, -2.83, 16.66], [-8.15, -5.2, 17.87], [-11.68, -9.25, 18.21], [-10.3, -7.13, 18.41], [-11.26, -8.03, 31.51], [-12.89, -3.43, 31.75], [-15.35, -5.37, 29.37], [-11.26, -8.04, 29.45], [-11.26, -8.04, 27.19], [-13.44, -7.8, 27.19], [-15.36, -5.37, 24.94], [-11.27, -8.04, 24.96], [-11.25, -8.02, 22.7], [-15.34, -5.37, 22.73], [-15.34, -5.32, 20.58], [-11.2, -7.99, 20.32], [-8.79, -6.1, 31.51], [-10.42, -1.49, 31.75], [-12.89, -3.43, 29.37], [-8.8, -6.1, 29.45], [-8.8, -6.1, 27.19], [-10.98, -5.86, 27.19], [-12.89, -3.44, 24.94], [-8.8, -6.1, 24.98], [-8.81, -6.1, 22.82], [-12.89, -3.44, 22.77], [-12.81, -3.4, 20.64], [-8.81, -6.13, 19.86], [-6.33, -4.16, 31.51], [-7.96, 0.44, 31.75], [-10.43, -1.5, 29.37], [-6.34, -4.16, 29.45], [-6.33, -4.16, 27.19], [-8.52, -3.92, 27.19], [-10.43, -1.49, 24.95], [-6.33, -4.16, 24.97], [-6.34, -4.17, 22.76], [-10.43, -1.49, 22.76], [-10.5, -1.47, 20.61], [-6.34, -4.19, 20.41], [-3.87, -2.22, 31.51], [-5.5, 2.38, 31.75], [-7.97, 0.44, 29.37], [-3.88, -2.22, 29.45], [-3.87, -2.22, 27.19], [-6.06, -1.98, 27.19], [-7.95, 0.45, 24.94], [-3.87, -2.22, 24.96], [-3.87, -2.23, 22.69], [-7.97, 0.43, 22.73], [-7.96, 0.4, 20.58], [-3.91, -2.25, 20.51], [-1.41, -0.28, 31.51], [-15.35, -5.37, 31.75], [-5.5, 2.38, 29.37], [-1.41, -0.28, 29.45], [-1.41, -0.28, 27.19], [-3.6, -0.04, 27.19], [-5.5, 2.38, 24.94], [-1.41, -0.29, 24.94], [-1.41, -0.3, 22.66], [-5.5, 2.37, 22.66], [-5.51, 2.32, 20.42], [-1.43, -0.28, 20.4], [-13.16, -5.61, 31.51], [-10.98, -5.85, 31.75], [-13.45, -7.79, 29.37], [-13.17, -5.61, 29.45], [-13.17, -5.61, 27.19], [-15.35, -5.37, 27.19], [-13.45, -7.81, 24.95], [-13.18, -5.62, 24.97], [-13.17, -5.62, 22.72], [-13.44, -7.8, 22.68], [-13.36, -7.76, 20.43], [-13.11, -5.54, 20.41], [-10.7, -3.67, 31.51], [-8.52, -3.92, 31.75], [-10.98, -5.86, 29.37], [-10.71, -3.68, 29.45], [-10.7, -3.68, 27.19], [-12.89, -3.43, 27.19], [-10.99, -5.86, 24.95], [-10.7, -3.68, 24.99], [-10.69, -3.66, 22.78], [-10.99, -5.85, 22.79], [-10.98, -5.79, 20.68], [-10.7, -3.66, 20.43], [-8.24, -1.73, 31.51], [-6.06, -1.98, 31.75], [-8.52, -3.92, 29.37], [-8.24, -1.74, 29.45], [-8.24, -1.74, 27.19], [-10.43, -1.5, 27.19], [-8.52, -3.91, 24.96], [-8.24, -1.74, 24.98], [-8.26, -1.75, 22.72], [-8.52, -3.92, 22.77], [-8.55, -3.97, 20.65], [-8.32, -1.81, 20.52], [-5.78, 0.2, 31.51], [-3.59, -0.04, 31.75], [-6.06, -1.98, 29.37], [-5.78, 0.2, 29.45], [-5.78, 0.2, 27.19], [-7.96, 0.44, 27.19], [-6.05, -1.98, 24.93], [-5.78, 0.2, 24.94], [-5.78, 0.19, 22.71], [-6.06, -1.99, 22.71], [-6.14, -2.06, 20.56], [-5.78, 0.14, 20.03], [-3.32, 2.14, 31.51], [-13.44, -7.79, 31.75], [-3.6, -0.04, 29.37], [-3.32, 2.14, 29.45], [-3.32, 2.14, 27.19], [-5.5, 2.38, 27.19], [-3.59, -0.05, 24.92], [-3.32, 2.14, 24.95], [-3.31, 2.14, 22.66], [-3.59, -0.05, 22.72], [-3.58, -0.04, 20.59], [-3.28, 2.18, 20.5]], "largest_force_eV_per_A": 0.038}, "run_times": ["structure search with the learned potential PET-MAD and D3 (204 atoms): 279 s on 16 vCPUs (AMD EPYC).", "r²SCAN+rVV10 relaxation of a slab in our DFT code, 8 runs (84 to 204 atoms): 237 to 3,813 s each on 16 vCPUs (AMD EPYC, Intel Xeon).", "r²SCAN+rVV10 single point of a slab in our DFT code, 3 runs (204 atoms): 205 to 297 s each on 60 vCPUs (AMD EPYC, Intel Xeon).", "r²SCAN+rVV10 single point of a slab in our DFT code, 4 runs (84 to 120 atoms): 95 to 201 s each on 16 vCPUs (Intel Xeon)."]}